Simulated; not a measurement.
{"formula": "Ba2SrIr3O12", "space_group": "Cm", "property": "relaxed structure and formation energy", "method": {"name": "r²SCAN", "program": "Our DFT code, and our DFT code for spin–orbit coupling, in r²SCAN's locally collinear form", "known_error": "On oxides and halides in our tests, it missed measured formation enthalpies by 0.07 eV per atom and volumes by 1% on average. Its competing phases and elements may have used any of our builds. Put on one zero, their energies agreed within 0.13 meV per atom in nine of ten, but about one magnetic run in fifty ended in another state."}, "notes": ["A learned potential took the relaxation's first steps, and DFT finished it. No distortion of lower symmetry was looked for, except any that an order of spins or orbitals brings, so the crystal may be unstable against one.", "The hull is built from a list of measured and predicted phases of these elements, in the same method. Most of those were relaxed by a learned potential and then loosely by DFT, which in a few left the potential's cell as it was.", "In our tests the cohesive energies of 22 transition metals missed by 0.4 eV per atom on average, and a compound carries its elements' errors in proportion.", "The states at the Fermi level are averaged over about 0.1 eV.", "A label such as Ba1 counts that element's sites, in the structure's order.", "The crystal's structure is within 0.1 Å of space group C2/m.", "The formation energy is relative to bcc Ba, fcc Sr (ferromagnetic in r²SCAN, unlike the real metal; the moments lower that metal by about 8 meV per Sr atom), fcc Ir and O₂ molecules.", "Our list of phases has no other structure of this formula, so none was compared.", "Without a U, r²SCAN can turn an insulating oxide or halide with moments into a metal.", "The magnetic orders were compared without spin–orbit coupling, which is strong on Ir, and can change which is lowest.", "r²SCAN can give a metal moments that are too large, or that the real one lacks, and can choose the wrong order."], "caution": "Some of these results are doubtful; see the notes after them.", "structure": {"cell": {"a": 12.23, "b": 7.218, "c": 6.731, "beta": 123.08}, "sites": [["Ba", "2a", 0, 0, 0], ["Ba", "2a", 0.2471, 0, 0.8291], ["Sr", "2a", 0.6228, 0, 0.4138], ["Ir", "2a", 0.6236, 0, 0.9153], ["Ir", "4b", 0.3735, 0.25, 0.4165], ["O", "2a", 0.2987, 0, 0.3315], ["O", "2a", 0.4797, 0, 0.9218], ["O", "2a", 0.7677, 0, 0.9101], ["O", "2a", 0.9485, 0, 0.5018], ["O", "4b", 0.0567, 0.3044, 0.6739], ["O", "4b", 0.1892, 0.305, 0.1595], ["O", "4b", 0.3195, 0.2752, 0.6261], ["O", "4b", 0.425, 0.2269, 0.2033]], "relaxed_in": "r²SCAN", "before_relaxation": {"source": "a calculated one from the Alexandria database", "space_group": "R-3m", "cell": {"a": 7.355, "c": 16.791}, "sites": [["Ba", "6c", 0, 0, 0.3912], ["Sr", "3a", 0, 0, 0], ["Ir", "9d", 0.5, 0, 0.5], ["O", "18h", 0.1386, 0.8614, 0.1494], ["O", "18h", 0.1423, 0.8577, 0.7237]]}}, "values": {"formation_energy_eV_per_atom": -1.614, "energy_above_hull_meV_per_atom": 34, "cohesive_energy_eV_per_atom": 5.02, "band_gap_eV": 0.0, "states_at_fermi_level_per_eV_per_atom": 0.35, "unenhanced_sommerfeld_coefficient_mJ_per_K2_per_mol_of_atoms": 0.82, "density_g_per_cm3": 7.54, "volume_Å3_per_atom": 13.83, "magnetic_order": "antiferromagnetic", "kind_of_order_is_decided_in_this_method": false, "net_moment_μB_per_formula_unit": 0.0, "formation_energy_with_spin_orbit_eV_per_atom": -1.639, "band_gap_with_spin_orbit_eV": 0.0, "states_at_fermi_level_with_spin_orbit_per_eV_per_atom": 0.25, "dimensions_of_bonding": 3, "is_polar": false, "nearest_neighbours_Å": {"Ir–O": 1.78, "Ba–O": 2.56, "Sr–O": 2.59}, "neighbours": {"Ba1 and Ba2": "9 O at 2.56 to 3.08 Å [2 more O at 3.43 to 3.47 Å]", "Sr": "10 O at 2.59 to 2.80 Å", "Ir1": "6 O (2 at 1.78, 2 at 1.96 and 2 at 1.97 Å) [IrO₆ octahedron, uneven bonds, angles 86 to 93°]", "Ir2": "6 O at 1.86 to 1.99 Å [IrO₆ octahedron, angles 79 to 101°]", "O1 and O4": "2 Ir at 1.96 Å (134° apart) and 2 Ba at 3.06 to 3.08 Å", "O2 and O3": "1 Ir at 1.78 Å, 1 Ba at 2.56 Å and 1 Sr at 2.78 to 2.80 Å", "O5 and O6": "2 Ir at 1.96 to 1.99 Å (128 to 129° apart), 1 Sr at 2.66 to 2.69 Å and 1 Ba at 2.94 to 2.95 Å", "O7 and O8": "1 Ir at 1.86 Å, 1 Sr at 2.59 to 2.61 Å and 2 Ba at 2.79 to 2.82 Å"}, "shortest_distances_of_other_pairs_Å": {"Sr–Ir": 3.36, "Ir–Ir": 3.56, "Ba–Ba": 3.77, "Ba–Ir": 3.8}, "lowest_mixture_of_other_formulas": [{"formula": "Ba3Ir2O9", "space_group": "R-3c", "share_of_atoms": 0.467, "formation_energy_eV_per_atom": -1.912, "structure_is_from": "Alexandria"}, {"formula": "Sr4Ir6O19", "space_group": "I23", "share_of_atoms": 0.403, "formation_energy_eV_per_atom": -1.56, "structure_is_from": "Alexandria"}, {"formula": "Ba4Ir6O19", "space_group": "I23", "share_of_atoms": 0.081, "formation_energy_eV_per_atom": -1.574, "structure_is_by_analogy": true}, {"formula": "O2", "space_group": "C2/m", "share_of_atoms": 0.05, "formation_energy_eV_per_atom": -0.028, "structure_is_from": "the Materials Project"}], "energy_above_that_mixture_meV_per_atom": 34}, "notes_on_the_results": {"notes": ["The values with spin–orbit coupling rest on a further run, with no atom moved and the spins started along c. All the others leave it out. In our tests on six compounds, our DFT code and VASP differed by 0.01 eV per atom on average in the coupling's effect on the formation energy. The states vary steeply with energy near the Fermi level, so their average can be far from the density at that level itself.", "The crystal's relaxation began in space group R-3m with 18 atoms in the primitive cell, and didn't keep that symmetry.", "Through its 9 O, each Ba shares a face with 1 Sr, edges with 3 Ba, 2 Sr and 4 Ir, and corners with 5 Ir. Through its 10 O, Sr shares faces with 2 Ba and 2 Ir, and edges with 4 Ba and 4 Ir. Through its 6 O, Ir1 shares faces with 2 Sr, and corners with 6 Ba and 4 Ir (Ir–O–Ir 128 to 129°). Through its 6 O, Ir2 shares edges with 4 Ba and 2 Sr, and corners with 2 Ba and 4 Ir (Ir–O–Ir 128 to 134°).", "The magnetic order is undecided, since a start with parallel spins from this structure ends lower.", "Against the structure on which the magnetic orders were first compared, the lowest one's relaxation strains the crystal by up to 4.3% and shifts atoms by up to 0.68 Å.", "Relaxed from the crystal's structure, a start with parallel spins ends as low or lower, so the magnetic order is in doubt.", "With the coupling, single spins ended up to 42° from their starting order and axis, so its changes include that. The spins' common axis was held where it started, and another may be lower in energy.", "With spin–orbit coupling, Ir's spin density can point many ways within each atom, and r²SCAN has no unique form for that. The run with it takes the locally collinear form, which follows the spin's direction at each point. The gap and Ir's spin can depend strongly on that choice, and on the code. The projected form, which is our DFT code's default and takes only the spin along one axis, tends to give narrower gaps, and the multicollinear form wider ones. None is known to be the most accurate. We haven't tested this form's energies or densities of states against another code."]}, "run_times": {"relaxation_and_ground_state": ["The learned potential PET-MAD, first guess at the structure, which DFT may not use (18 atoms): 14 s on 4 vCPUs (AMD EPYC).", "Our DFT code, r²SCAN single point, 4 runs (18 atoms): from 12 s (5×5×5 k-mesh, light settings) to 32 s (128 k-points, spin-polarised, light settings) on 4 vCPUs, summing to 81 s.", "Our DFT code, r²SCAN single point, 12 runs (spin-polarised): from 9 s (18 atoms, 256 k-points, light settings) to 63 s (72 atoms, 64 k-points, light settings) on 16 vCPUs (AMD EPYC), summing to 5.2 min.", "Our DFT code, r²SCAN relaxation, 6 runs (spin-polarised): from 21 s (18 atoms, 175 k-points, 7 steps) to 3.3 min (72 atoms, 45 k-points, 12 steps) on 16 vCPUs (AMD EPYC), summing to 13 min.", "Our DFT code, r²SCAN single point with band energies (36 atoms, 256 k-points, bands at 162 k-points, spin-polarised): 4.1 min on 16 vCPUs (AMD EPYC).", "Our DFT code, r²SCAN single point (36 atoms, 48 k-points, with the density of states on a finer mesh, spin-polarised): 4.9 min on 16 vCPUs (Intel Xeon).", "Our DFT code, r²SCAN+SOC single point (36 atoms, 48 k-points, with the density of states on a finer mesh): 15 min on 16 vCPUs (Intel Xeon).", "Together these used 11 vCPU-hours."]}}